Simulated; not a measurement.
{"formula": "MnInAlSe4", "space_group": "I-4", "property": "surface energy and band edges", "of": {"face": "(1 0 3)", "terminations": ["Se, with Mn at 0.53 Å, Se at 1.08 Å and Al at 1.31 Å beneath it as cut", "Se, with In at 0.50 Å, Se at 1.02 Å and Al at 1.28 Å beneath it as cut"]}, "method": {"name": "r²SCAN+rVV10 on a slab", "program": "dft"}, "notes": ["The cut breaks 3.3 Al–Se (2.40 Å), 1.7 In–Se (2.60 Å) and 1.7 Mn–Se (2.53 Å) bonds per nm², for the two new faces together.", "The slab's two sides differ, so its energy and stress are their means, and any pair of numbers is in the order of the terminations.", "The slab is bare and stoichiometric. A learned potential (PET-OMat) chose its cut.", "The remaining notes are on the crystal's structure and ground state.", "Without a U, the gap in r²SCAN+rVV10 of a compound with moments on an open d shell can be several times too narrow.", "r²SCAN+rVV10 can choose the wrong magnetic order, or give one to a crystal that really has none."], "caution": "Some of these results are doubtful; see the notes after them.", "values": {"mean_surface_energy_J_per_m2": null, "ionisation_energy_eV": null, "electron_affinity_eV": null}, "structure": {"cell": {"a": 5.818, "c": 10.932}, "sites": [["Mn", "2a", 0, 0, 0], ["In", "2b", 0, 0, 0.5], ["Al", "2c", 0, 0.5, 0.25], ["Se", "8g", 0.2473, 0.2433, 0.1401]], "relaxed_in": "r²SCAN+rVV10", "starting_structure": "a calculated one, made by putting other elements into a structure from the Materials Project or the Crystallography Open Database and relaxing it with the learned potential PET-OMat", "slab": {"atoms": 42, "thickness_A": 18.5, "surface_cell": {"a": 5.82, "b": 10.7, "gamma": 74.2}}}, "ground_state": {"method": "r²SCAN+rVV10", "program": "dft", "energy_above_hull_meV_per_atom": 0, "magnetic_order": "antiferromagnetic"}, "notes_on_the_results": {"notes": ["As cut, the slab has an electric field inside, from a polar cut or from charge that passes between its sides, and it wasn't relaxed. Another termination of this face needn't have one. Such a field tilts a slab's levels, and makes its energy depend on its thickness. So its figures are unreliable, and none is given as a value."], "on_the_method": {"known_error": "None applies, since it gives no value."}}, "run_times": {"this_property": ["The learned potential PET-OMat, first guess at the structure, which DFT may not use (14 atoms): 13 s on 4 vCPUs (AMD EPYC).", "The learned potential PET-OMat, screening and relaxations of candidate slabs, 5 runs (at most 96 atoms): from 59 s (1 face) to 5.6 min (13 faces) on 16 vCPUs (AMD EPYC), summing to 11 min.", "r²SCAN+rVV10 single point, 27 runs (spin-polarised): from 11 s (14 atoms, 36 k-points) to 27 min (84 atoms, 30 k-points, cell with vacuum) on 16 vCPUs, summing to 3.0 h.", "r²SCAN+rVV10 single point (84 atoms, 36 k-points, spin-polarised, cell with vacuum): 12 min on 32 vCPUs (AMD EPYC).", "r²SCAN+rVV10 relaxation in a fixed cell, 2 runs (4 k-points, spin-polarised, cell with vacuum): 3.6 min (84 atoms, 7 steps) and 4.0 min (56 atoms, 8 steps) on 16 vCPUs (Intel Xeon).", "r²SCAN+rVV10 single point with band energies, 2 runs (spin-polarised): 16 s (14 atoms, 24 k-points, bands at 1 k-point) and 13 min (84 atoms, 9 k-points, bands at 14 k-points, cell with vacuum) on 16 vCPUs (Intel Xeon).", "HSE06 single point with band energies (14 atoms, 24 k-points, bands at 3 k-points, spin-polarised): 1.7 min on 16 vCPUs (Intel Xeon).", "HSE06 single point (56 atoms, 4 k-points, spin-polarised, cell with vacuum): 19 min on 16 vCPUs (Intel Xeon).", "Together these used 69 vCPU-hours.", "These runs were for 8 cuts of its faces together."]}}